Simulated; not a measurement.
{"material": "amorphous SiO₂/largely crystalline HfO₂ with an oxide layer of 75% B and 25% Tm", "family": "dipole layers between amorphous silica and largely crystalline hafnia", "design": {"dopant": "Tm", "codopant": "B", "share": 75}, "added_cations_1e14_per_cm2": {"B": 5.44, "Tm": 1.81}, "method": "Learned potentials made this structure. NEP89 quenched the two films, and PET-MAD relaxed them, and then, with every mass set to 25 u, melted the middle of the stack at 5000 K, held it at 3200 K for 4.5 ps, cooled it to 1400 K in 9 ps and then to 100 K, and relaxed it. r²SCAN in our DFT code at 500 eV (PAW, Γ point, dipole correction) then relaxed it for up to 12 steps, towards 0.12 eV/Å. Atoms tagged 0 stayed where the potentials put them, and those tagged 2 moved as one body. The undoped stacks' and crystalline oxides' values were calculated beforehand in our DFT code, with the same PAW files. A threshold shift is the vacuum step of a blank, which is the same stack with a layer of HfO₂, less this stack's. The learned potential is poor for open 4f shells, so it melted Lu in place of Tm, and only the DFT relaxation tells the two apart. There Tm is trivalent, with its 4f electrons held in the core, so their levels are left out of the gap.", "check_against_measurements": "This method missed its check: for six elements, differences between mean shifts were 0.32 V off, where 0.25 was allowed and predicting no change gives 0.44. That supports a large change's direction, and not its size. The other quantities are unchecked. No measured shift was compared for B. No measured shift was compared for Tm.", "limits": "There is no silicon channel, gate metal or fixed charge, and the layer was put at the interface by hand. The potentials have no explicit long-range electrostatics. PET-MAD's energies favour large dipoles more than r²SCAN's do, so it probably exaggerates differences between layers. The slab's free faces can set its gap. The melt's height is fixed by an assumed volume for each oxide, which the added thickness mostly repeats.", "note": "This is one small glass. Its step scatters from glass to glass by 0.6 to 1.2 V, depending on the layer, so only the mean of many is a prediction. A state's shares are as our DFT code divides it among the atoms, and another division would give other shares.", "caution": "Some of these results are doubtful; see the notes after them.", "zero_of_the_shifts": "The blank only adds HfO₂ to HfO₂, which should shift nothing, yet its vacuum step lies 0.26 ± 0.05 V from that of the stack with no layer, for an unknown cause. So the zero of these shifts is unsure by about that much, and those from the blank were mostly more negative than the measured ones. This layer's mean shift is negative from the blank and positive from the stack with no layer, so the calculation doesn't show which way it moves a threshold.", "threshold_shift_of_all_cells_V": {"mean": -0.228, "standard_error": 0.086, "cells": 127, "mean_from_the_stack_with_no_layer": 0.036}, "r2SCAN": {"vacuum_step_hafnia_less_silica_eV": -1.446, "slab_gap_eV": 4.235, "highest_filled_state_shares": {"O": 0.95, "Si": 0.0, "Hf": 0.05, "B": 0.0, "Tm": 0.0}, "lowest_empty_state_shares": {"O": 0.47, "Si": 0.01, "Hf": 0.51, "B": 0.01, "Tm": 0.01}, "threshold_shift_V": 0.48, "largest_force_left_eV_per_angstrom": 0.095, "dopants": {"B": {"effective_coordination_number": 3.12, "oxygen_bond_angstrom": 1.389, "share_of_its_oxygens_on_Si": 0.47, "share_of_its_oxygens_on_Hf": 0.47}, "Tm": {"effective_coordination_number": 4.62, "oxygen_bond_angstrom": 2.207, "share_of_its_oxygens_on_Si": 0.5, "share_of_its_oxygens_on_Hf": 0.75}}, "Si_O_Si_bridges": 39, "oxygens_on_one_Si": 18, "O_O_bonds": 0}, "HSE06_on_that_structure": {"vacuum_step_hafnia_less_silica_eV": -1.56, "slab_gap_eV": 5.342}, "structure_from_the_learned_potentials": {"cell_angstrom": [10.5, 10.5, 29.0], "elements": "O Si Si Si O O O Si O O O O O O O Si O O Si Si O O Si O O Si O O Si O Si O Si O Si O O O Si O O O O O Si Si O O O Si O O O O Si O O Si O O O O O Si O Si O Si Si Si O O O O Hf O O O Hf Hf O Hf O Hf Hf O O Hf O O O O Hf O O O O Hf Hf O O O Hf O O Hf O O O O Hf O Hf Hf O O Hf Hf Hf O O O O O O O O O Hf O O Hf Hf Hf Hf O O O O Hf O O O O B B O O O Tm O B B O B O O O O O Tm O B O", "tags": "00010101100101010011101101110001011110000001000010010101011110101100010112121211111222221212111212222222112122211212121121221211112122121122211111111111111111111111", "positions_angstrom": [[7.743, 0.365, 5.714], [9.655, 6.299, 8.333], [7.18, 1.645, 6.589], [8.408, 5.842, 11.097], [1.966, 5.513, 5.916], [2.756, 3.81, 9.893], [10.245, 7.582, 7.548], [2.153, 9.491, 10.466], [3.264, 0.1, 10.955], [6.762, 8.245, 5.519], [7.498, 1.3, 8.167], [0.626, 10.057, 10.72], [8.402, 5.485, 7.682], [4.473, 4.191, 12.97], [0.429, 5.288, 8.254], [9.58, 3.289, 11.387], [3.124, 0.401, 6.94], [3.268, 7.054, 7.678], [5.616, 8.046, 17.336], [1.92, 4.278, 11.208], [6.315, 2.771, 14.112], [9.973, 4.476, 5.962], [5.518, 7.013, 11.096], [2.286, 7.503, 16.208], [5.882, 6.712, 7.507], [2.897, 6.939, 12.181], [6.817, 6.113, 11.12], [7.487, 10.254, 10.235], [1.796, 0.036, 7.81], [5.55, 1.588, 6.39], [4.544, 6.226, 8.265], [2.446, 8.271, 11.406], [3.195, 3.532, 8.357], [9.172, 6.588, 9.849], [1.773, 6.487, 15.061], [0.155, 6.361, 14.933], [2.222, 5.845, 11.262], [1.057, 1.199, 8.705], [6.973, 10.341, 8.716], [4.412, 6.795, 5.38], [4.245, 4.676, 7.882], [9.366, 8.758, 5.528], [4.045, 2.17, 8.465], [2.193, 3.738, 12.724], [7.913, 9.271, 6.108], [8.308, 4.665, 6.285], [7.144, 5.593, 5.481], [2.264, 9.379, 8.856], [0.348, 4.153, 10.945], [2.872, 6.86, 6.1], [5.365, 10.351, 8.358], [4.656, 6.614, 9.802], [7.734, 9.245, 7.757], [1.291, 0.34, 16.207], [6.051, 6.814, 5.895], [9.661, 1.859, 10.597], [7.751, 3.126, 6.259], [6.851, 9.778, 11.648], [5.955, 8.547, 11.152], [8.356, 4.208, 10.921], [2.386, 6.98, 13.688], [1.903, 3.441, 7.345], [6.775, 5.378, 14.346], [0.908, 4.65, 6.822], [5.676, 6.381, 17.539], [5.617, 4.249, 14.076], [0.64, 10.018, 6.839], [0.274, 8.526, 6.348], [4.538, 0.976, 7.508], [0.543, 1.115, 10.252], [1.712, 7.989, 5.71], [9.569, 2.281, 15.226], [6.316, 7.225, 19.929], [2.06, 5.771, 21.799], [0.902, 2.344, 19.085], [10.033, 2.276, 21.592], [8.77, 0.942, 13.362], [2.061, 9.272, 21.802], [4.589, 2.301, 19.256], [5.006, 5.641, 19.448], [6.316, 1.287, 19.392], [9.878, 5.76, 19.53], [8.677, 7.609, 19.495], [3.526, 9.27, 23.199], [6.191, 0.527, 22.097], [7.306, 2.278, 21.8], [4.778, 5.776, 21.615], [6.191, 7.525, 22.098], [6.962, 3.183, 17.224], [4.821, 0.524, 23.572], [3.28, 6.411, 19.306], [7.636, 4.027, 23.616], [10.349, 9.275, 19.412], [5.941, 3.89, 19.971], [0.686, 4.122, 19.944], [7.303, 9.277, 21.802], [1.401, 3.082, 17.244], [3.526, 2.27, 23.199], [8.783, 2.275, 23.18], [10.075, 7.526, 23.547], [7.635, 0.528, 23.615], [10.032, 5.774, 21.592], [3.525, 5.77, 23.197], [4.778, 9.276, 21.616], [0.724, 7.455, 19.91], [6.742, 4.967, 16.46], [2.378, 7.52, 23.615], [0.478, 0.542, 19.984], [2.378, 4.02, 23.615], [4.822, 7.522, 23.572], [0.946, 0.52, 22.08], [4.001, 1.539, 17.176], [9.873, 0.467, 16.323], [0.946, 4.02, 22.077], [9.435, 9.746, 17.766], [2.378, 0.52, 23.62], [7.776, 2.658, 18.887], [8.783, 5.774, 23.18], [3.27, 3.392, 16.394], [1.678, 9.251, 18.332], [10.076, 4.022, 23.548], [0.457, 5.924, 17.824], [10.074, 0.525, 23.548], [4.822, 4.024, 23.573], [8.557, 5.608, 16.163], [4.779, 2.277, 21.616], [7.957, 9.283, 12.81], [2.748, 1.652, 19.356], [1.997, 7.276, 18.177], [4.234, 8.738, 17.77], [2.061, 2.269, 21.801], [3.031, 10.275, 16.973], [0.946, 7.521, 22.077], [8.782, 9.275, 23.18], [5.159, 1.213, 13.884], [7.305, 5.776, 21.8], [6.965, 8.532, 18.105], [9.514, 1.955, 18.077], [7.636, 7.525, 23.614], [6.191, 4.026, 22.098], [10.031, 9.275, 21.592], [4.164, 4.03, 18.201], [9.188, 9.6, 14.846], [8.425, 4.541, 19.103], [3.399, 3.202, 13.146], [8.612, 10.128, 13.716], [3.773, 1.949, 12.321], [4.503, 6.839, 12.332], [1.679, 1.818, 11.209], [10.48, 4.496, 16.191], [2.105, 4.949, 15.577], [7.357, 7.807, 19.201], [9.278, 2.114, 13.891], [5.859, 8.321, 15.749], [5.504, 9.584, 15.304], [4.176, 10.036, 15.223], [9.547, 3.117, 13.013], [5.927, 0.404, 12.288], [6.417, 10.482, 14.92], [3.478, 2.536, 14.513], [8.69, 6.943, 14.363], [9.029, 6.342, 12.481], [2.92, 1.3, 11.473], [4.924, 4.431, 15.591]]}, "structure_after_r2SCAN": {"cell_angstrom": [10.5, 10.5, 29.0], "elements": "O Si Si Si O O O Si O O O O O O O Si O O Si Si O O Si O O Si O O Si O Si O Si O Si O O O Si O O O O O Si Si O O O Si O O O O Si O O Si O O O O O Si O Si O Si Si Si O O O O Hf O O O Hf Hf O Hf O Hf Hf O O Hf O O O O Hf O O O O Hf Hf O O O Hf O O Hf O O O O Hf O Hf Hf O O Hf Hf Hf O O O O O O O O O Hf O O Hf Hf Hf Hf O O O O Hf O O O O B B O O O Tm O B B O B O O O O O Tm O B O", "tags": "00010101100101010011101101110001011110000001000010010101011110101100010112121211111222221212111212222222112122211212121121221211112122121122211111111111111111111111", "positions_angstrom": [[7.743, 0.365, 5.714], [9.655, 6.299, 8.333], [7.18, 1.645, 6.589], [8.399, 5.842, 11.079], [1.966, 5.513, 5.916], [2.741, 3.828, 9.879], [10.245, 7.582, 7.548], [2.174, 9.527, 10.46], [3.274, 0.162, 10.894], [6.762, 8.245, 5.519], [7.498, 1.3, 8.167], [0.649, 10.081, 10.738], [8.402, 5.485, 7.682], [4.495, 4.228, 12.916], [0.429, 5.288, 8.254], [9.558, 3.3, 11.35], [3.124, 0.401, 6.94], [3.268, 7.054, 7.678], [5.588, 8.027, 17.261], [1.9, 4.33, 11.171], [6.336, 2.816, 14.07], [9.973, 4.476, 5.962], [5.497, 7.017, 11.099], [2.215, 7.484, 16.147], [5.882, 6.712, 7.507], [2.879, 6.963, 12.148], [6.818, 6.155, 11.147], [7.467, 10.245, 10.239], [1.796, 0.036, 7.81], [5.55, 1.588, 6.39], [4.544, 6.226, 8.265], [2.512, 8.338, 11.422], [3.195, 3.532, 8.357], [9.164, 6.597, 9.842], [1.716, 6.464, 15.002], [0.104, 6.314, 14.888], [2.188, 5.907, 11.191], [1.057, 1.199, 8.705], [6.973, 10.341, 8.716], [4.412, 6.795, 5.38], [4.245, 4.676, 7.882], [9.366, 8.758, 5.528], [4.045, 2.17, 8.465], [2.213, 3.798, 12.678], [7.913, 9.271, 6.108], [8.308, 4.665, 6.285], [7.144, 5.593, 5.481], [2.264, 9.379, 8.856], [0.325, 4.183, 10.942], [2.872, 6.86, 6.1], [5.365, 10.351, 8.358], [4.657, 6.597, 9.802], [7.734, 9.245, 7.757], [1.251, 0.31, 16.173], [6.051, 6.814, 5.895], [9.662, 1.874, 10.566], [7.751, 3.126, 6.259], [6.806, 9.774, 11.639], [5.881, 8.566, 11.148], [8.331, 4.213, 10.872], [2.32, 6.973, 13.634], [1.903, 3.441, 7.345], [6.753, 5.433, 14.327], [0.908, 4.65, 6.822], [5.668, 6.362, 17.459], [5.624, 4.292, 14.029], [0.64, 10.018, 6.839], [0.274, 8.526, 6.348], [4.538, 0.976, 7.508], [0.549, 1.13, 10.251], [1.712, 7.989, 5.71], [9.545, 2.254, 15.17], [6.252, 7.174, 19.847], [1.964, 5.708, 21.702], [0.876, 2.279, 18.988], [9.937, 2.213, 21.495], [8.759, 0.907, 13.309], [1.965, 9.209, 21.705], [4.559, 2.235, 19.127], [4.946, 5.596, 19.362], [6.268, 1.213, 19.351], [9.805, 5.7, 19.428], [8.614, 7.542, 19.408], [3.43, 9.207, 23.102], [6.095, 0.464, 22.0], [7.21, 2.215, 21.703], [4.682, 5.713, 21.518], [6.095, 7.462, 22.001], [6.85, 3.062, 17.203], [4.725, 0.461, 23.475], [3.235, 6.377, 19.203], [7.541, 3.964, 23.519], [10.295, 9.226, 19.319], [5.898, 3.831, 19.878], [0.597, 4.049, 19.845], [7.207, 9.214, 21.705], [1.378, 3.036, 17.163], [3.43, 2.207, 23.102], [8.687, 2.212, 23.083], [9.979, 7.463, 23.45], [7.539, 0.465, 23.518], [9.936, 5.712, 21.495], [3.429, 5.707, 23.1], [4.682, 9.213, 21.519], [0.653, 7.386, 19.822], [6.727, 4.882, 16.46], [2.282, 7.457, 23.519], [0.407, 0.491, 19.89], [2.282, 3.958, 23.518], [4.726, 7.459, 23.476], [0.85, 0.458, 21.983], [4.005, 1.536, 17.076], [9.833, 0.441, 16.268], [0.85, 3.957, 21.98], [9.374, 9.718, 17.694], [2.282, 0.457, 23.523], [7.722, 2.602, 18.848], [8.687, 5.711, 23.083], [3.245, 3.39, 16.323], [1.619, 9.192, 18.263], [9.981, 3.959, 23.451], [0.401, 5.854, 17.741], [9.978, 0.462, 23.451], [4.726, 3.961, 23.476], [8.531, 5.484, 16.105], [4.683, 2.214, 21.519], [7.9, 9.251, 12.798], [2.719, 1.535, 19.225], [1.918, 7.216, 18.103], [4.204, 8.722, 17.687], [1.965, 2.206, 21.704], [2.994, 10.259, 16.94], [0.85, 7.458, 21.98], [8.686, 9.212, 23.083], [5.157, 1.261, 13.874], [7.209, 5.713, 21.704], [6.904, 8.536, 18.069], [9.473, 1.934, 18.002], [7.54, 7.462, 23.517], [6.095, 3.963, 22.001], [9.935, 9.212, 21.495], [4.115, 4.012, 18.127], [9.156, 9.566, 14.802], [8.329, 4.524, 18.941], [3.424, 3.237, 13.072], [8.585, 10.096, 13.677], [3.801, 2.009, 12.253], [4.48, 6.822, 12.331], [1.674, 1.853, 11.203], [10.446, 4.415, 16.088], [2.083, 4.932, 15.51], [7.297, 7.767, 19.134], [9.248, 2.087, 13.836], [5.864, 8.35, 15.688], [5.492, 9.63, 15.29], [4.154, 10.047, 15.189], [9.505, 3.107, 12.974], [5.913, 0.408, 12.302], [6.399, 10.568, 14.976], [3.483, 2.559, 14.445], [8.617, 6.909, 14.335], [9.038, 6.293, 12.47], [2.932, 1.354, 11.428], [4.921, 4.43, 15.548]]}, "notes_on_the_results": {"known_limit": "Where our DFT code holds a lanthanide's 4f shell in the core, it uses pslibrary's PAW files with an added f projector. That projector was set by agreement with VASP, so a repeat in VASP isn't wholly independent. "}, "run_times": ["melt and quench of 2 cells with the learned potential PET-MAD, 64 runs (164 atoms): 2,099 to 4,952 s each on 4 vCPUs (AMD EPYC, Intel Xeon).", "r²SCAN relaxation in our DFT code, 128 runs (164 atoms): 104 to 811 s each on 16 vCPUs (AMD EPYC, Intel Xeon).", "HSE06 single point in our DFT code, 4 runs (164 atoms): 453 to 1,046 s each on 16 vCPUs (AMD EPYC, Intel Xeon)."]}